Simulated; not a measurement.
{"formula": "VMoNiIr", "space_group": "Pmmm", "property": "plasma frequency and Fermi velocity", "method": {"name": "r²SCAN", "program": "The DFT code and BoltzTraP2 26.3.1", "known_error": "In our tests on 28 metals, its plasma frequencies missed the measured ones by 13% in the median and were mostly too high, most of all in the magnets Fe and FeSn, at 1.7 and 2.6 times the measured."}, "notes": ["BoltzTraP2 interpolated the bands from 595 irreducible k-points. The sums over the Fermi surface are at 300 K, without spin–orbit coupling. The plasma frequency is Drude's, unscreened. All electrons are taken to have one mean free path λ, which isn't calculated. Correlations that make electrons heavier are left out."], "structure": {"cell": {"a": 3.661, "b": 3.765, "c": 3.839}, "sites": [["V", "1a", 0, 0, 0], ["Mo", "1f", 0.5, 0.5, 0], ["Ni", "1g", 0, 0.5, 0.5], ["Ir", "1d", 0.5, 0, 0.5]], "relaxed_in": "r²SCAN", "starting_structure": "a calculated one from the Alexandria database"}, "values": {"plasma_frequency_eV": 5.77, "rms_fermi_velocity_1e5_m_per_s": 5.34, "resistivity_times_mean_free_path_1e-16_ohm_m2": 8.57, "lowest_plasma_frequency_eV": 5.48, "highest_plasma_frequency_eV": 5.98, "resistivity_times_mean_free_path_along_best_axis_1e-16_ohm_m2": 7.72, "resistivity_times_mean_free_path_along_worst_axis_1e-16_ohm_m2": 9.35}, "ground_state": {"method": "r²SCAN", "program": "dft", "energy_above_hull_meV_per_atom": 40, "magnetic_order": "none"}, "notes_on_the_results": {"notes": ["The plasma frequency is 5.98 eV along b, 5.83 along c and 5.48 along a, with a root mean square of 5.77. On their own k-mesh, these sums have 0.59 states per eV and atom at the Fermi level.", "The resistivity times λ is 7.72 × 10⁻¹⁶ Ω m² along b, 8.80 along c and 9.35 along a, with a harmonic mean of 8.57."]}, "run_times": {"this_property": ["r²SCAN single point with band energies, 3 runs (4 atoms, 810 k-points): from 11 s (bands at 225 k-points) to 14 s (bands at 320 k-points) on 4 vCPUs (AMD EPYC), summing to 39 s.", "BoltzTraP2, band interpolation and Boltzmann transport, 2 runs (4 atoms, 6 bands): 11 s (225 irreducible k-points) and 12 s (595 irreducible k-points) on 4 vCPUs (AMD EPYC).", "Together these used 4.1 vCPU-minutes."]}}